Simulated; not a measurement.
{"formula": "BaAg2Au", "space_group": "R-3m", "property": "Mössbauer parameters", "of": {"nucleus": "197Au"}, "method": {"name": "r²SCAN", "program": "dft", "known_error": "Those of linear gold(I) were 11 to 38% too small, and those of square-planar gold(III) up to 1.9 mm/s off, most of all where the measured one is near zero."}, "notes": ["Spin–orbit coupling is left out, which can move the gradients at and beside Au. In our tests it moved some heavy elements' by next to nothing, and Bi's in Bi₂Se₃ by over half.", "The line was fitted to shifts from −1.47 to +2.45 mm/s, so one outside that range may be further off."], "values": {"sites": {"Au": {"isomer_shift_mm_per_s": null, "quadrupole_splitting_mm_per_s": 2.82, "Vzz_1e21_V_per_m2": 26.6, "asymmetry": 0, "Vzz_axis": "along c"}}}, "structure": {"cell": {"a": 4.764, "c": 16.418}, "sites": [["Ba", "3a", 0, 0, 0], ["Ag", "6c", 0, 0, 0.1999], ["Au", "3b", 0, 0, 0.5]], "relaxed_in": "r²SCAN", "starting_structure": "a calculated one from the Alexandria database"}, "ground_state": {"method": "r²SCAN", "program": "dft", "energy_above_hull_meV_per_atom": 108, "magnetic_order": "none"}, "notes_on_the_results": {"notes": ["The parameters are for atoms at rest. Velocities are for the γ ray of 77.3 keV. The splitting has the sign of eQVzz, for the ground level's tabulated quadrupole moment Q of +547 mb (Stone, IAEA, INDC(NDS)-0833, 2021).", "At Au the isomer shift comes out as +3.16 mm/s.", "By Löwdin's projections in the DFT code, Au's d orbitals hold 9.78 electrons, and dxy + dx²−y² − (dxz + dyz)/2 − dz² is −0.02, with z along the axis of Vzz. These counts move charge from anions to cations, so they compare only between sites with like neighbours, and to about 0.03 electron. A positive imbalance makes Vzz more positive, but uneven p orbitals, which aren't counted, often outweigh it.", "The isomer shift is against a source in Pt, from the density at the nucleus by a straight line that is fitted to the measured shifts of 12 sites. It misses those by nearly a fifth of their range, so the shift isn't given as a value."]}, "run_times": {"this_property": ["r²SCAN single point with electric field gradients (4 atoms, 11,664 k-points): 2.7 min on 4 vCPUs (Intel Xeon).", "r²SCAN single point with electric field gradients on a coarser k-mesh as a check (4 atoms, 4,500 k-points): 81 s on 4 vCPUs (Intel Xeon).", "r²SCAN single point (4 atoms, 1,960 k-points): 34 s on 4 vCPUs (Intel Xeon).", "Together these used 18 vCPU-minutes."]}}